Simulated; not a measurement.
{"formula": "Be2TeSe", "space_group": "I-42d", "property": "point defect", "of": {"defect": "Se on Te's site"}, "method": {"name": "r²SCAN supercell at one k-point, searched from several starting structures in PBEsol, corrected for its size, and set against HSE06's band edges", "program": "VASP 6.6.1, with our DFT code for the band edges and the permittivity, and pydefect 0.10.1 for the correction"}, "notes": ["An electron that might trap itself beside it wasn't sought. Only the nearest neighbours are listed, so longer bonds may be left out. HSE06 often makes so wide a gap too narrow, by a few tenths of an eV or, in the widest, by over 2 eV, so levels may lie further from one edge or both than is given, and one just inside the true gap may be missed. The edges' error also passes into the formation energies of charged states, and of those with a shallow or localised carrier.", "The remaining notes are on the crystal's structure and ground state.", "The gap in r²SCAN is typically 20 to 30% too narrow, by our tests.", "With spin–orbit coupling a gap in r²SCAN is usually too narrow, so it needn't be nearer the real one than the gap without."], "caution": "Some of these results are doubtful; see the notes after them.", "structure": {"cell": {"a": 5.412, "c": 10.811}, "sites": [["Be", "8d", 0.2779, 0.25, 0.125], ["Te", "4a", 0, 0, 0], ["Se", "4b", 0, 0, 0.5]], "relaxed_in": "r²SCAN", "starting_structure": "a calculated one from the Alexandria database"}, "values": {"host_band_gap_eV": 2.95, "stable_charges": [0], "transition_levels": [], "formation_energy_with_fermi_level_at_valence_band_top_eV": {"0": 0.05}, "formation_energy_with_fermi_level_in_mid_gap_eV": 0.05, "growth_for_these_energies": {"favours_the_defect": "most", "chemical_potentials_from_elements_at_0_K_eV": {"Se": -0.95, "Te": 0.0}, "in_equilibrium_with": ["the phases into which the crystal would decompose, in its place", "solid BeSe from the Materials Project", "solid BeTe from the Materials Project"]}}, "ground_state": {"method": "r²SCAN", "program": "our DFT code", "energy_above_hull_meV_per_atom": 28, "magnetic_order": "none"}, "notes_on_the_results": {"notes": ["Charges from +2 to −2 were calculated, in a supercell of 48 atoms whose images lie 10.1 Å apart. There, at one mean-value k-point, away from Γ, VASP relaxed 17 defect structures with PBEsol, and then, with r²SCAN, the best at each charge that the defect held. A relaxation stops, often at its first step in the second functional, once it is predicted to gain under 4 meV more in the first or 8 meV in the second, and that gain is counted. One that runs out of steps may have up to 50 meV left. The size correction (after Kumagai and Oba) uses a static permittivity of 8.0.", "Aligned by the mean electrostatic potential, HSE06's valence-band top lies 0.31 eV below r²SCAN's, and its conduction-band bottom 0.03 eV above r²SCAN's, whose gap is 2.62 eV with the supercell's settings. These values leave out spin–orbit coupling, which narrows the ground state's gap by 0.19 eV. Unless it is said below, a deep level stays put while those edges move, so its depth changes by that edge's shift.", "The defect is neutral at every Fermi level, with no level in the gap.", "At a charge of 0, it has 4 Be at 2.29 Å, where Te had 4 Be at 2.43 Å.", "These energies put the crystal 28 meV per atom above its competing phases of other formulas, which is within the functional's error, so it is taken as level with them, which narrows the chemical potentials' range or fixes them.", "With the Fermi level at the valence-band top, the formation energy is 7.07 eV at a charge of −2. By these runs that charge is never stable, and in a larger cell the defect may not keep it."], "on_the_method": {"known_error": "This sort of defect wasn't checked systematically, but donors' levels deeper than 0.1 eV were 0.4 eV from measured ones on average, and anion vacancies' 0.6 eV; formation energies were 0.5 eV off for Schottky and Frenkel pairs, nearly all in halides, and a like calculation of neutral oxygen vacancies was 0.8 eV off."}}, "run_times": {"this_property": ["Our DFT code, r²SCAN single point (8 atoms, 75 k-points): 6 s on 4 vCPUs (Intel Xeon Platinum 8375C).", "Our DFT code, HSE06 single point with band energies (8 atoms, 75 k-points, bands at 1 k-point): 41 s on 16 vCPUs (AMD EPYC).", "Our DFT code, r²SCAN single point with band energies (8 atoms, 147 k-points, bands at 4 k-points): 9 s on 4 vCPUs (AMD EPYC).", "Our DFT code, r²SCAN DFPT Γ-point phonons, permittivity and Born charges with their ground state (8 atoms, 5×5×5 k-mesh, further k-points of its own for the field's response): 16 s on 16 vCPUs (AMD EPYC).", "pydefect, finite-size charge corrections, 14 runs: 2 to 3 s each on 4 vCPUs (AMD EPYC), summing to 29 s.", "Its runs, timed or not, include those on the perfect crystal, and any on an element, but not those behind its hull of competing phases."]}}